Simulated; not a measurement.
{"material": "amorphous Zr₅₀Si₃₁Ti₁₉", "nominal_atomic_percent": {"Si": 31.0, "Ti": 19.0, "Zr": 50.0}, "how_its_cells_were_made": "The learned potential PET-MAD-S 1.6 cooled 6 melts of about 100 atoms (starting temperature 2400 to 2700 K) at 26 to 29 K/ps, with its pressure corrected to DFT's, to 45% of their starting temperature, and then to 300 K in a few ps. VASP, in r²SCAN at one k-point, without spin, then relaxed each glass's atoms and volume at 0 K. So fast a quench leaves more disorder than a real glass has, and the composition may really crystallise or unmix.", "cells": 6, "density": {"method": "The volume that VASP's r²SCAN gave after the learned potential's quench.", "known_error": "Against 31 measured amorphous metals it was 3% high on average, and its root-mean-square error in a change was 9%.", "g_per_cm3": 5.52}, "resistivity": {"method": "Calculated by the Kubo–Greenwood formula, in r²SCAN without spin, by our plane-wave PAW DFT code, at 500 eV on a shifted 3×3×3 mesh. The formula's delta function is broadened to a half-width of 0.1 eV at 1/e of its height. The cells' conductivities are averaged over the axes and then over the cells. The structure is VASP's relaxed one, with no thermal motion, so the temperature enters only by the Fermi function. Spin–orbit coupling, localisation beyond the cell, and a real sample's impurities, voids and surfaces are left out.", "known_error": "It narrowly missed our bar on 93 measured amorphous metals with under 40% of Mn, Fe and Co. It was about 10% low on average, and the root-mean-square error of the logarithm was 26% (32% among films), against 53% for one constant. By a split made afterwards, the 71 that are based on transition metals give 21% against 28%, with 83% of clearly different pairs in the right order, where our bar is 85%. All ten that measure over 300 µΩ cm came out at 0.4 to 0.7 of that. Only one of the 93 held nitrogen, and none was a boride or phosphide of an early transition metal.", "numerical_tests": "In tests on other cells, a 4×4×4 mesh moved seven resistivities by −2 to +7%. In PBEsol, 200 atoms moved three glasses' by about 1%, and raised a better conductor's by 19%. Our own sum on VASP's matrix elements agreed within 3% in three cells, in r²SCAN and PBEsol.", "cautions": ["Some of these results are doubtful; see the notes after them."], "at_300_k_microohm_cm": 207.0, "its_standard_error_over_the_cells": 3.0, "by_cell_microohm_cm": {"1": 191.0, "2": 209.0, "3": 208.0, "4": 209.0, "5": 212.0, "6": 215.0}, "at_other_broadenings_microohm_cm": {"0.05 eV": 214.0, "0.2 eV": 202.0, "0.4 eV": 192.0}, "notes_on_the_results": {"cautions": ["In cell 6, the program found no broadening at which the conductivity is level at 300 K.", "The ten checked alloys that were calculated at over 200 µΩ cm came out at 0.5 to 1.4 of their measured values, and mostly too low."]}}, "thermal_conductivity": {"method": "The electrons' part is from the same Kubo–Greenwood sums, in r²SCAN without spin, by our plane-wave PAW DFT code. The vibrations' part is by the harmonic theory of Allen and Feldman, in r²SCAN without spin, by our plane-wave PAW DFT code. That relaxed the atoms of cells 1 and 2 again, and found the force constants by perturbation theory, at 500 eV and Γ with the levels smeared by 0.2 eV. They were interpolated to 4×4×4 wavevectors, and the theory's delta function was given a standard deviation of 0.6 meV. The structure is frozen at every temperature. Anharmonicity and the long free paths of sound waves are left out.", "known_error": "It failed our check on 17 totals from laboratories, with a root-mean-square error of the logarithm of 44%, against 42% for a guess from one resistivity for all. Without one paper's three Fe–Sn films, whose values are indirect, those are 27 and 39%. By a split made afterwards, the seven non-magnetic ones, all bulk glasses of Zr or Pd, give 9 and 15%, but are too few to judge by. The electrons' part has the resistivity's error. In five non-magnetic glasses the vibrations' part was 0.4 to 0.8 of what the measured total leaves after the Wiedemann–Franz law. Only room temperature was compared.", "total_at_300_k_w_per_m_k": 4.1, "electrons_part_at_300_k_w_per_m_k": 3.56, "their_lorenz_number_v2_per_k2": 2.46e-08, "vibrations_part_at_300_k_w_per_m_k": 0.53, "total_by_temperature_w_per_m_k": {"100 K": 1.6, "150 K": 2.26, "200 K": 2.88, "250 K": 3.49, "300 K": 4.1, "400 K": 5.33, "500 K": 6.58, "600 K": 7.86}}, "thermopower": {"method": "The same Kubo–Greenwood sums, in r²SCAN without spin, by our plane-wave PAW DFT code.", "known_error": "It isn't converged in the mesh or the broadening, and halving or doubling that flipped its sign in about a third of 270 alloys. In three papers' nine glasses, eight of them based on Ca or Ga, its sign was right, and its root-mean-square error was 4 µV/K, against 6 for guessing zero. It didn't follow their changes with composition.", "at_300_k_microvolt_per_k": -0.3, "its_standard_error_over_the_cells": 1.0, "at_other_broadenings_microvolt_per_k": {"0.05 eV": -1.9, "0.2 eV": 1.0}}, "density_of_states": {"method": "Our sums over the same levels, in r²SCAN without spin, by our plane-wave PAW DFT code, each broadened by exp(−x²/s²) with s = 0.15 eV, and counting both spins.", "known_error": "It wasn't checked against measurements. A measured Sommerfeld coefficient is larger than the bare one, by the electrons' coupling to vibrations and spins.", "at_the_fermi_level_per_ev_and_atom": 0.81, "bare_sommerfeld_coefficient_mj_per_k2_and_mole_of_atoms": 1.9, "by_depth_below_the_fermi_level_per_ev_and_atom": {"0.5 eV": 1.01, "1 eV": 1.02, "1.5 eV": 0.8, "2 eV": 0.67, "2.5 eV": 0.8, "3 eV": 0.62, "3.5 eV": 0.48, "4 eV": 0.45, "4.5 eV": 0.43, "5 eV": 0.04, "5.5 eV": 0.0, "6 eV": 0.0, "6.5 eV": 0.02, "7 eV": 0.09, "7.5 eV": 0.16, "8 eV": 0.45}}, "thermodynamics": {"method": "Our harmonic sums over the modes of cells 1 and 2, in r²SCAN without spin, by our plane-wave PAW DFT code, at constant volume and with no part for electrons or spins.", "known_error": "They weren't checked against measurements. They leave out anharmonicity, expansion, the glass transition and the configurational entropy.", "heat_capacity_j_per_g_k": {"100 K": 0.215, "150 K": 0.287, "200 K": 0.325, "250 K": 0.347, "300 K": 0.36, "400 K": 0.374, "500 K": 0.381, "600 K": 0.384}, "vibrational_entropy_at_300_k_j_per_k_and_mole_of_atoms": 30.2, "zero_point_energy_mev_per_atom": 37.3}, "run_times": ["r²SCAN ground state and Kubo–Greenwood sums in our DFT code, 6 runs (100 atoms): 199 to 244 s each on 16 vCPUs (AMD EPYC).", "r²SCAN relaxation, perturbation theory and Allen–Feldman sums in our DFT code, 2 runs (100 atoms): 651 to 2,308 s each on 16 vCPUs (AMD EPYC)."]}